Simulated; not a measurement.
{"formula": "Tl3GaTh2Te6", "space_group": "C2/m", "property": "orbital make-up of the electronic states", "method": {"name": "r²SCAN+rVV10, with Löwdin's projections of the states", "program": "our DFT code", "known_error": "In our tests on 61 crystals, our DFT code and VASP agreed within 0.05 eV on a centre and 1 point on a share nine times in ten, but another choice of orbitals often changes a share by 10 to 60% of itself, and typically moves a centre by 0.1 eV, or by 0.3 for an early metal's d and 0.7 for a metal's p."}, "notes": ["Our DFT code projects the states on free atoms' orbitals, made orthogonal by Löwdin's method, and our own script averages over energy, so counts and shares are approximate.", "A shell's centre is the mean energy of the middle 80% of its filled states, over all its element's atoms, and its marks are the means around their 10% and 90% points. Its count includes its share of the bonds, so a formally empty shell has one too.", "The shares of the highest filled and the lowest empty state are means over any states that are degenerate with them. Those within 0.3 eV can differ, since a flatter band nearby can outweigh that state.", "In reality the 5f states of Th are much changed by spin–orbit coupling and by correlation, which are left out, so their figures are only a rough guide.", "The rest of the states lies in shells that aren't named, such as most elements' outer s, or in no orbital, as between the atoms. Most metals' empty p shells aren't projected on, so their neighbours' counts and shares take in part of that weight.", "The d shell of Th is wide enough to take in part of the neighbours' states, so its weight in the filled states can be too high.", "The f shell of Th is empty in the free atom, so its count is mixed in from other states, and its weight in the filled states depends much on the projection.", "r²SCAN puts the empty f levels of Th too low, so their share of the lowest empty states can be too high.", "These states are calculated without spin–orbit coupling, which would split Te 5p, Th 5f, Th 6d and Tl 6p."], "caution": "The crystal's structure or ground state is in some doubt; see the notes after the results.", "structure": {"cell": {"a": 20.602, "b": 4.542, "c": 9.586, "beta": 106.72}, "sites": [["Tl", "2a", 0, 0, 0], ["Tl", "4i", 0.3418, 0, 0.6667], ["Ga", "2c", 0, 0, 0.5], ["Th", "4i", 0.338, 0, 0.1742], ["Te", "4i", 0.1641, 0, 0.6034], ["Te", "4i", 0.1739, 0, 0.0654], ["Te", "4i", 0.4888, 0, 0.2608]], "relaxed_in": "r²SCAN+rVV10", "starting_structure": "a calculated one from the Alexandria database"}, "values": {"filled_shells": {"Tl 6s": {"electrons_per_atom": 1.9, "centre_eV": -5.41, "lower_mark_eV": -6.5, "upper_mark_eV": -1.7}, "Tl 6p": {"electrons_per_atom": 1.1, "centre_eV": null, "lower_mark_eV": null, "upper_mark_eV": -1.7}, "Ga 4s": {"electrons_per_atom": 1.9, "centre_eV": -3.98, "lower_mark_eV": -6.4, "upper_mark_eV": -0.5}, "Ga 4p": {"electrons_per_atom": 1.3, "centre_eV": null, "lower_mark_eV": null, "upper_mark_eV": -1.6}, "Th 6d": {"electrons_per_atom": 2.5, "centre_eV": null, "lower_mark_eV": null, "upper_mark_eV": -1.2}, "Th 5f": {"electrons_per_atom": 0.6, "centre_eV": -2.06, "lower_mark_eV": -4.7, "upper_mark_eV": -1.1}, "Te 5s": {"electrons_per_atom": 1.7, "centre_eV": -11.17, "lower_mark_eV": -12.0, "upper_mark_eV": -9.3}, "Te 5p": {"electrons_per_atom": 4.3, "centre_eV": -2.69, "lower_mark_eV": -4.8, "upper_mark_eV": -1.4}}, "shares_within_0.3_eV_of_the_valence_band_top_percent": {"Te 5p": 43, "Ga 4s": 23, "Th 6d": 16, "Tl 6s": 8, "Tl 6p": 3, "Th 5f": 3, "Ga 4p": 1, "Te 5s": 1, "the rest": 2}, "shares_within_0.3_eV_of_the_conduction_band_bottom_percent": {"Th 6d": 63, "Th 5f": 15, "Te 5p": 10, "Tl 6p": 3, "Te 5s": 1, "the rest": 8}, "shares_of_the_highest_filled_state_percent": {"Te 5p": 42, "Ga 4s": 25, "Th 6d": 17, "Tl 6s": 9, "Th 5f": 4, "Tl 6p": 1, "the rest": 2}, "shares_of_the_lowest_empty_state_percent": {"Th 6d": 72, "Te 5p": 10, "Th 5f": 4, "Te 5s": 2, "Tl 6p": 1, "Ga 4p": 1, "Tl 6s": 1, "the rest": 11}}, "ground_state": {"method": "r²SCAN+rVV10", "program": "our DFT code", "energy_above_hull_meV_per_atom": 73, "magnetic_order": "none"}, "notes_on_the_results": {"notes": ["Part of Tl 6p lies far down, among the s bands, which pull its lower mark down to −11.2 eV, and can pull its centre too, which comes out at −4.28 eV, so neither is given as a value.", "Part of Ga 4p lies far down, among the s bands, which pull its lower mark down to −10.9 eV, and can pull its centre too, which comes out at −3.84 eV, so neither is given as a value.", "Part of Th 6d lies far down, among the s bands, which pull its lower mark down to −10.0 eV, and can pull its centre too, which comes out at −3.51 eV, so neither is given as a value.", "Energies are from the valence-band top, and states are counted down to −12 eV, or −17 for Tl 6s, Tl 6p, Ga 4s, Ga 4p, Th 6d, Te 5s and Te 5p. A shell may have gaps between its marks, so its centre is a mean and needn't be a level. Weight in a distant band can pull a mark far out, and the centre too.", "The remaining notes are on the crystal's structure and ground state.", "In r²SCAN+rVV10, a gap as narrow as this crystal's is often half the real one, or less."]}, "run_times": {"this_property": ["Our DFT code, r²SCAN+rVV10 single point with density of states (12 atoms, 196 k-points, 1,014-point k-mesh for the density of states): 2.2 min on 16 vCPUs (Intel Xeon)."]}}